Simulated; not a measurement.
{"formula": "Ag2PdO2", "space_group": "Immm", "property": "relaxed structure and ground state", "method": {"name": "vdW-DF3-opt2", "program": "VASP 6.6.1", "in_general": "The crystal is relaxed with density functional theory in VASP, a plane-wave PAW code, using vdW-DF3-opt2, a nonlocal van der Waals functional, with spin. DFT starts from a learned potential's guess (PET-MAD or PET-OMat) where that lies near the starting structure, and from the starting structure too where the guess goes far. A few collinear magnetic orders are tried wherever a moment survives, and the relaxation keeps the starting symmetry unless such an order lowers it. All this is at 0 K, for perfectly ordered crystals, without zero-point energy, spin–orbit coupling or a Hubbard U. VASP gives the energies, forces and stresses, and our own optimiser moves the atoms and the cell, with the stress corrected for the finite cutoff."}, "values": {"volume_Å3_per_atom": 13.63, "density_g_per_cm3": 8.63, "formation_energy_eV_per_atom": -0.294, "band_gap_eV": 0.0, "magnetic_order": "none"}, "structure": {"cell": {"a": 3.007, "b": 4.547, "c": 9.973}, "sites": [["Ag", "4i", 0, 0, 0.3592], ["Pd", "2a", 0, 0, 0], ["O", "4j", 0.5, 0, 0.1399]], "relaxed_in": "vdW-DF3-opt2", "starting_structure": "a measured one from the Crystallography Open Database", "before_relaxation": {"space_group": "Immm", "cell": {"a": 3.008, "b": 4.555, "c": 9.898}, "sites": [["Ag", "4i", 0, 0, 0.3576], ["Pd", "2a", 0, 0, 0], ["O", "4j", 0.5, 0, 0.1373]]}}, "measured": ["Measured at an unlisted temperature: a = 3.008 Å, b = 4.555 Å and c = 9.898 Å (Schreyer and Jansen, Solid State Sciences, 2001; COD 1509691). The relaxed volume is 0.6% larger. In the measured cell, the relaxed fractional coordinates put every atom within 0.03 Å of its measured place."], "notes_on_the_results": {"notes": ["Relaxed Ag₂PdO₂: space group Immm, 5 atoms in the primitive cell, 13.63 Å³ per atom, 8.63 g/cm³", "Neighbours: Ag has 4 O (2 at 2.27 and 2 at 2.65 Å, the nearest two 180° apart), 3 Ag (1 at 2.81 and 2 at 3.01 Å) and 4 Pd at 3.07 Å. Pd has 4 O at 2.05 Å, 2 Pd at 3.01 Å and 8 Ag at 3.07 Å. O has 2 Pd at 2.05 Å (94° apart) and 4 Ag (2 at 2.27 and 2 at 2.65 Å).", "Formation energy: −0.294 eV per atom, from fcc Ag (space group Fm-3m), fcc Pd (space group Fm-3m, ferromagnetic in vdW-DF3-opt2, unlike the real metal) and O₂ molecules.", "Magnetism: no moments. No lower state came from starting with parallel spins.", "Band gap (vdW-DF3-opt2): none, or under 0.05 eV, as the valence and conduction bands touch or nearly do. The density of states at the Fermi level, averaged over about 0.1 eV, is 0.04 per eV per atom."]}, "run_times": {"this_calculation": ["VASP, vdW-DF3-opt2 single point, 3 runs (5 atoms, light settings): from 23 s (64 k-points, spin-polarised) to 54 s (432 k-points, spin-polarised) on 16 vCPUs (AMD EPYC), summing to 1.8 min.", "The learned potential PET-OMat, finite-difference Hessian to precondition DFT's relaxation, 2 runs (5 atoms): 8 to 11 s each on 4 vCPUs (AMD EPYC).", "VASP, vdW-DF3-opt2 relaxation, 2 runs (5 atoms): 2.2 min (648 k-points, 3 steps) and 2.6 min (320 k-points, 4 steps) on 16 vCPUs.", "VASP, vdW-DF3-opt2 single point with band energies (5 atoms, 648 k-points, bands at 1,166 k-points): 4.9 min on 16 vCPUs (AMD EPYC).", "Together these used 3.1 vCPU-hours."]}}